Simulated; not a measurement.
{"formula": "AgCuAl2O4", "space_group": "P-6m2", "property": "point defect", "of": {"defect": "O vacancy", "site": ["O", "2g", 0, 0, 0.1794]}, "method": {"name": "DD-RSH-CAM supercell at one k-point, with the atoms held where r²SCAN left them after a search in PBEsol, and corrected for its size", "program": "VASP 6.6.1, with our DFT code for the band gap and the permittivities, and pydefect 0.10.1 for the correction", "known_error": "Seven anion vacancies' levels were 0.2 eV from measured ones on average."}, "notes": ["The remaining notes are on the crystal's structure and ground state.", "r²SCAN binds monovalent Cu in oxides too weakly against divalent Cu and the metal, by about 0.1 eV for each Cu atom in our test against measurement. So it makes Cu₂O unstable against CuO and Cu, though the real one is stable.", "r²SCAN puts Cu's and Ag's filled d levels too high, so such a compound's gap is typically 0.8 to 1.5 eV too narrow, and can close."], "caution": "Some of these results are doubtful; see the notes after them.", "structure": {"cell": {"a": 2.864, "c": 11.775}, "sites": [["Ag", "1a", 0, 0, 0], ["Cu", "1d", "1/3", "2/3", 0.5], ["Al", "2i", "2/3", "1/3", 0.2606], ["O", "2g", 0, 0, 0.1794], ["O", "2h", "1/3", "2/3", 0.3421]], "relaxed_in": "r²SCAN", "starting_structure": "a calculated one from the Open Quantum Materials Database"}, "values": {"host_band_gap_eV": 3.11, "stable_charges": [2, 1, 0], "further_charges_may_be_stable": true, "transition_levels": [{"charges": "+2/+1", "above_valence_band_eV": 0.63, "below_conduction_band_eV": 2.48}, {"charges": "+1/0", "above_valence_band_eV": 1.25, "below_conduction_band_eV": 1.85}]}, "ground_state": {"method": "r²SCAN", "program": "our DFT code", "energy_above_hull_meV_per_atom": 27, "magnetic_order": "none"}, "notes_on_the_results": {"notes": ["Charges from +2 to 0 were calculated, in a supercell of 96 atoms whose images lie 9.9 Å apart. There, at one mean-value k-point, away from Γ, VASP relaxed eight defect structures with PBEsol, and then, with r²SCAN, the best at each charge that the defect held. A relaxation stops, often at its first step in the second functional, once it is predicted to gain under 4 meV more in the first or 8 meV in the second, and that gain is counted. One that runs out of steps may have up to 50 meV left. The size correction (after Kumagai and Oba) uses a static permittivity of 7.4 to 10.7 by axis. Of two sites it is on the one that is lowest at a charge of +2, by 0.22 eV in PBEsol. Its other charges were started only there, and on another site its levels may differ.", "VASP then ran DD-RSH-CAM on three of the defect's structures and on the perfect cell, with the atoms held. Those are the states that were stable in r²SCAN or might become so, and the hybrid hasn't tested any other charge. The valence-band top is the perfect cell's highest level, moved by r²SCAN's step from its k-point to the true top, and the gap of 3.1 eV is DD-RSH-CAM's by our DFT code. DD-RSH-CAM's share of exact exchange falls from 100% at short range to 19% at long range, which is the inverse of the crystal's electronic permittivity, and is half way between at 0.3 Å. In our tests DD-RSH-CAM gives Cu₂O its measured gap, but makes those of CuCl, CuBr and CuI 0.5 to 0.8 eV too wide.", "As the Fermi level rises through the gap, the defect's charge goes from +2 to +1, then 0. (+2/+1) lies 0.63 eV above the valence-band top and 2.48 eV below the conduction-band bottom. (+1/0) lies 1.25 eV above the valence-band top and 1.85 eV below the conduction-band bottom. No negative state was found to be stable in the gap.", "Counting from the valence-band top, the study from r²SCAN's energies, in HSE06's gap of 2.3 eV, has (+2/+1) at 0.28 eV; (+1/0) at 0.74 eV. That puts (+2/+1) 2.06 eV and (+1/0) 1.60 eV below HSE06's conduction-band bottom.", "At a charge of +2, its 3 nearest Al (at first 1.91 Å away) move about 0.25 Å outwards, and its nearest Ag (at first 2.11 Å away) moves about 0.05 Å inwards. At a charge of +1, with one unpaired electron, its 3 nearest Al (at first 1.91 Å away) move about 0.15 Å outwards, and its nearest Ag (at first 2.11 Å away) moves about 0.2 Å inwards. At a charge of 0, its 3 nearest Al (at first 1.91 Å away) move about 0.1 Å outwards, and its nearest Ag (at first 2.11 Å away) moves about 0.65 Å inwards.", "No run was made at a negative charge, since the search stops where PBEsol shows no level of the defect's own for more electrons, so such a state isn't ruled out."]}, "run_times": {"this_property": ["Our DFT code, r²SCAN DFPT permittivity and Born charges with their ground state (8 atoms, 300 k-points, further k-points of its own for the field's response): 16 s on 4 vCPUs (AMD EPYC).", "Our DFT code, RPA@r²SCAN dielectric matrix at one q-point with its ground state (8 atoms, 9 k-points, 751 empty bands, 150 eV screening cutoff): 13 s on 4 vCPUs (AMD EPYC).", "Our DFT code, DD-RSH-CAM single point (8 atoms, 300 k-points): 30 s on 16 vCPUs (AMD EPYC).", "Our DFT code, DD-RSH-CAM's screened stand-in single point with band energies (8 atoms, 300 k-points, bands at 4 k-points): 66 s on 16 vCPUs (AMD EPYC).", "Our DFT code, r²SCAN single point (8 atoms, 128 k-points): 7 s on 4 vCPUs (AMD EPYC).", "Our DFT code, HSE06 single point with band energies (8 atoms, 300 k-points, bands at 4 k-points): 55 s on 16 vCPUs (AMD EPYC).", "Our DFT code, r²SCAN single point with band energies (8 atoms, 300 k-points, bands at 4 k-points): 6 s on 4 vCPUs (AMD EPYC).", "Our DFT code, r²SCAN DFPT Γ-point phonons, permittivity and Born charges with their ground state (8 atoms, 300 k-points, further k-points of its own for the field's response): 18 s on 16 vCPUs (AMD EPYC).", "pydefect, finite-size charge corrections, 9 runs: 2 to 4 s each on 4 vCPUs (AMD EPYC), summing to 23 s.", "Its runs, timed or not, include those on the perfect crystal, and the semilocal search for the defect's structures."]}}